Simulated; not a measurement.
{"formula": "Sm(HCO2)3", "space_group": "R3m", "property": "electric field gradients and quadrupole couplings", "method": {"name": "r²SCAN", "program": "our DFT code", "known_error": "In our tests on 74 crystals, 83 quadrupole couplings of various elements lay typically 10% from the measured ones, and within 25% four times in five, though small ones can be far off."}, "notes": ["The gradients are for atoms at rest. Vzz is the tensor's principal value of largest size. A coupling is the size of eQVzz/h, for the isotope's tabulated quadrupole moment Q (Stone, IAEA, INDC(NDS)-0833, 2021). A site's number counts its element's sites in the structure's order.", "Our tests had no ²H. Where water or a CH₃, NH₃ or NH₄ group turns, a measured coupling is an average, and can be far smaller.", "Any hyperfine field from the 4f moments of Sm is left out.", "The remaining notes are on the crystal's structure and ground state.", "Sm is calculated as trivalent, with its 4f electrons held in the core, so their moment and levels are left out. Its PAW file is pslibrary's, regenerated with an added f projector that was set by agreement with VASP.", "Sm's empty 4f level may really lie below the conduction band, and narrow the gap.", "The gap in r²SCAN is usually too narrow, unless a real 4f level lies inside it."], "caution": "Some of these results are doubtful; see the notes after them.", "values": {"sites": {"Sm": {"Vzz_1e21_V_per_m2": null}, "H": {"Vzz_1e21_V_per_m2": 2.39, "asymmetry": 0.06, "isotope": "2H", "quadrupole_coupling_size_MHz": 0.165, "highest_NQR_line_MHz": 0.126}, "C": {"Vzz_1e21_V_per_m2": 4.5, "asymmetry": 0.63}, "O1": {"Vzz_1e21_V_per_m2": -12.5, "asymmetry": 0.48, "Vzz_axis": "at 85° to its shortest bond (to C)", "isotope": "17O", "quadrupole_coupling_size_MHz": 7.71, "highest_NQR_line_MHz": 2.22}, "O2": {"Vzz_1e21_V_per_m2": -10.4, "asymmetry": 0.87, "Vzz_axis": "at 89° to its shortest bond (to C)", "isotope": "17O", "quadrupole_coupling_size_MHz": 6.41, "highest_NQR_line_MHz": 1.73}}}, "structure": {"cell": {"a": 10.493, "c": 4.029}, "sites": [["Sm", "3a", 0, 0, 0], ["H", "9b", 0.1614, 0.8386, 0.469], ["C", "9b", 0.18, 0.82, 0.2101], ["O", "9b", 0.1329, 0.8671, 0.9834], ["O", "9b", 0.2489, 0.7511, 0.162]], "relaxed_in": "r²SCAN", "starting_structure": "a measured one from the Crystallography Open Database"}, "ground_state": {"method": "r²SCAN", "program": "our DFT code", "energy_above_hull_meV_per_atom": 125, "magnetic_order_without_4f_moments": "none"}, "notes_on_the_results": {"notes": ["In 10²¹ V/m², Vzz comes out as −2.23 (asymmetry 0.00) at Sm. That isn't given as a value, since the 4f electrons are frozen as a round shell, which leaves out their own gradient.", "By Löwdin's projections, O1's p orbital along the axis of Vzz holds 1.80 electrons, and the two across it 1.51 each on average; O2's p orbital along the axis of Vzz holds 1.78 electrons, and the two across it 1.52 each on average. These counts move charge from anions to cations, so they compare only between sites with like neighbours, and to about 0.03 electron. In our tests such counts followed large changes of a gradient, but not always those of about 10%.", "Where the asymmetry is near 1, Vzz's sign and axis say little."]}, "run_times": {"this_property": ["Our DFT code, r²SCAN single point with electric field gradients (13 atoms, 320 k-points): 11 s on 4 vCPUs (AMD EPYC).", "Our DFT code, r²SCAN single point (13 atoms, 320 k-points): 16 s on 4 vCPUs (AMD EPYC).", "Together these used 1.8 vCPU-minutes."]}}